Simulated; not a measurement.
{"formula": "CsMgPO4·6H2O", "space_group": "F-43m", "property": "elastic stiffness", "method": {"name": "r²SCAN, from the stresses under strains of about 1% with the atoms relaxed, at 0 K", "program": "dft", "known_error": "In our tests of r²SCAN on semiconductors and insulators without moments, the bulk modulus was typically 6% from the measured one (167 crystals), and the shear modulus 4%, mostly too high (57)."}, "notes": ["The constants are the independent ones, in Voigt's notation.", "The first three moduli are a polycrystal's, as Hill's means of Reuss's and Voigt's bounds, and they give the sound speeds and the Debye temperature. The hydrostatic bulk modulus is a single crystal's, in the limit of zero pressure. The minimum conductivity is Cahill's estimate of what vibrations alone would carry in the same solid fully disordered, at high temperature, and isn't the crystal's.", "An elastically stable crystal can still have unstable vibrations.", "The remaining notes are on the crystal's structure and ground state.", "The gap in r²SCAN is typically 20 to 30% too narrow, by our tests."], "caution": "Some of these results are doubtful; see the notes after them.", "values": {"bulk_modulus_GPa": 49.7, "shear_modulus_GPa": 1.5, "young_modulus_GPa": 4.4, "poisson_ratio": 0.49, "elastically_stable": true, "elastic_constants_GPa": {"C11": 53.9, "C12": 47.6, "C44": 0.9}, "density_g_per_cm3": 2.38, "hydrostatic_bulk_modulus_GPa": 49.7, "bulk_modulus_bounds_GPa": [49.7, 49.7], "shear_modulus_bounds_GPa": [1.2, 1.8], "universal_anisotropy_index": 2.6, "bulk_over_shear_modulus": 33.3, "young_moduli_along_x_y_z_GPa": [9.3, 9.3, 9.3], "linear_compressibilities_along_x_y_z_per_TPa": [6.71, 6.71, 6.71], "longitudinal_sound_speed_km_per_s": 4.66, "transverse_sound_speed_km_per_s": 0.79, "mean_sound_speed_km_per_s": 0.91, "debye_temperature_K": 125, "minimum_lattice_thermal_conductivity_W_per_m_K": 0.75}, "measured": ["Measured on CsMgPO4(H2O)6 (phase not stated): density 2.43 g/cm³ (298.55 K)."], "structure": {"cell": {"a": 10.019}, "sites": [["Cs", "4a", 0, 0, 0], ["Mg", "4c", 0.25, 0.25, 0.25], ["H", "48h", 0.1922, 0.1922, 0.5117], ["P", "4b", 0.5, 0.5, 0.5], ["O", "16e", 0.5891, 0.5891, 0.5891], ["O", "24g", 0.0439, 0.25, 0.25]], "relaxed_in": "r²SCAN", "starting_structure": "a measured one from the Crystallography Open Database"}, "ground_state": {"method": "r²SCAN", "program": "dft", "energy_above_hull_meV_per_atom": 0, "magnetic_order": "none"}, "notes_on_the_results": {"notes": ["The crystal is so anisotropic that its polycrystal's shear modulus, and what follows from that, is only a rough guide. The stiffness against the strain ε₆ is so near zero that a small error could make the crystal unstable.", "With so soft a strain, the shear modulus, and all that follows from that, is rough."]}, "run_times": {"this_property": ["r²SCAN relaxation in a fixed cell for the elastic constants, 2 runs (25 atoms, 4×4×4 k-mesh): 21 s (7 steps) and 23 s (8 steps) on 16 vCPUs (AMD EPYC).", "r²SCAN relaxation in a fixed cell for the elastic constants (25 atoms, 4×4×4 k-mesh, 1 step): 9 s on 4 vCPUs (AMD EPYC).", "Together these used 12 vCPU-minutes."]}}